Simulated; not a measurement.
{"formula": "Zr2Bi", "space_group": "Cmcm", "property": "relaxed structure and formation energy", "method": {"name": "r²SCAN", "program": "dft", "known_error": "On compounds other than oxides and halides in our tests, it missed measured formation enthalpies by 0.06 eV per atom and volumes by 1.6% on average. Its competing phases and elements may have used any of our builds. Put on one zero, their energies agreed within 0.13 meV per atom in nine of ten, but about one magnetic run in fifty ended in another state."}, "notes": ["A learned potential took the relaxation's first steps, and DFT finished it. No distortion of lower symmetry was looked for, except any that an order of spins or orbitals brings, so the crystal may be unstable against one.", "The values with spin–orbit coupling rest on a further run, with no atom moved and the spins started along c. All the others leave it out. In our tests on four compounds of Pb, formation energies lay 0.12 eV per atom below measured enthalpies on average without the coupling, and 0.03 below with it.", "The hull is built from a list of measured and predicted phases of these elements, in the same method. Most of those were relaxed by a learned potential and then loosely by DFT, which in a few left the potential's cell as it was.", "In our tests the cohesive energies of 22 transition metals missed by 0.4 eV per atom on average, and a compound carries its elements' errors in proportion.", "Without spin–orbit coupling, which lowers free atoms of Tl, Pb, Bi and Po, the cohesive energy is too high.", "The states at the Fermi level are averaged over about 0.1 eV.", "A label such as Zr1 counts that element's sites, in the structure's order.", "The formation energy is relative to ω-Zr (lower in r²SCAN than its usual form) and rhombohedral Bi."], "caution": "Some of these results are doubtful; see the notes after them.", "values": {"formation_energy_eV_per_atom": -0.363, "energy_above_hull_meV_per_atom": 53, "cohesive_energy_eV_per_atom": 4.92, "band_gap_eV": 0.0, "states_at_fermi_level_per_eV_per_atom": 0.71, "unenhanced_sommerfeld_coefficient_mJ_per_K2_per_mol_of_atoms": 1.67, "density_g_per_cm3": 9.28, "volume_Å3_per_atom": 23.34, "magnetic_order": "ferromagnetic", "kind_of_order_is_decided_in_this_method": false, "net_moment_μB_per_formula_unit": 0.52, "formation_energy_with_spin_orbit_eV_per_atom": -0.328, "band_gap_with_spin_orbit_eV": 0.0, "states_at_fermi_level_with_spin_orbit_per_eV_per_atom": 0.7, "dimensions_of_bonding": 3, "is_polar": false, "nearest_neighbours_Å": {"Zr–Bi": 3.05}, "neighbours": {"Zr1": "6 Bi (2 at 3.15 and 4 at 3.16 Å) and 6 Zr (2 at 3.16, 2 at 3.22 and 2 at 3.68 Å)", "Zr2": "4 Bi (2 at 3.05 and 2 at 3.24 Å) and 8 Zr (4 at 3.14, 2 at 3.16 and 2 at 3.68 Å)", "Bi": "10 Zr at 3.05 to 3.24 Å"}, "shortest_distances_of_other_pairs_Å": {"Bi–Bi": 3.77}, "lowest_mixture_of_other_formulas": [{"formula": "Zr5Bi3", "space_group": "Pnma", "share_of_atoms": 0.667, "formation_energy_eV_per_atom": -0.436, "structure_is_by_analogy": true}, {"formula": "Zr3Bi", "space_group": "I-4", "share_of_atoms": 0.333, "formation_energy_eV_per_atom": -0.324, "structure_is_from": "the Materials Project"}], "energy_above_that_mixture_meV_per_atom": 36}, "structure": {"cell": {"a": 3.889, "b": 14.645, "c": 4.918}, "sites": [["Zr", "4c", 0, 0.0712, 0.25], ["Zr", "4c", 0, 0.7417, 0.25], ["Bi", "4c", 0, 0.4023, 0.25]], "relaxed_in": "r²SCAN", "before_relaxation": {"source": "a calculated one from the Open Quantum Materials Database", "space_group": "Cmcm", "cell": {"a": 3.75, "b": 14.874, "c": 4.978}, "sites": [["Zr", "4c", 0, 0.0708, 0.25], ["Zr", "4c", 0, 0.7392, 0.25], ["Bi", "4c", 0, 0.4018, 0.25]]}}, "notes_on_the_results": {"notes": ["The crystal lies 53 meV per atom above another structure of this formula, one built by analogy with a form of Zr₂Sb, in space group I4/mmm. That structure has a formation energy of −0.416 eV per atom and 23.8 Å³ per atom, and is listed with 6 atoms in its primitive cell. On its own mesh of k-points, that structure's gap is zero in r²SCAN.", "The magnetic order is undecided, since the lowest states are too close to rank with confidence. DFT often gives a metal weak moments that the real one lacks, so this one's may not be real."]}, "run_times": {"relaxation_and_ground_state": ["The learned potential PET-MAD, first guess at the structure, which DFT may not use (6 atoms): 9 s on 4 vCPUs (Intel Xeon).", "r²SCAN single point, 9 runs: from 7 s (6 atoms, 216 k-points, light settings) to 89 s (12 atoms, 120 k-points, spin-polarised, light settings) on 4 vCPUs (Intel Xeon), summing to 5.1 min.", "r²SCAN single point, 5 runs (12 atoms, spin-polarised): from 18 s to 59 s (both of those: 144 k-points, light settings) on 16 vCPUs (Intel Xeon), summing to 2.8 min.", "r²SCAN relaxation, 2 runs (spin-polarised): 27 s (6 atoms, 288 k-points, 7 steps) and 39 s (12 atoms, 128 k-points, 6 steps) on 16 vCPUs (Intel Xeon).", "r²SCAN single point with band energies (6 atoms, 640 k-points, bands at 284 k-points, spin-polarised): 17 s on 16 vCPUs (Intel Xeon).", "r²SCAN single point with density of states (6 atoms, 120 k-points, 960-point k-mesh for the density of states, spin-polarised): 15 s on 16 vCPUs (Intel Xeon).", "r²SCAN+SOC single point with density of states (6 atoms, 120 k-points, 960-point k-mesh for the density of states): 22 s on 16 vCPUs (Intel Xeon).", "Together these used 97 vCPU-minutes."]}}